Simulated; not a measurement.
{"formula": "Rb2Te3", "space_group": "Pnma", "property": "point defect", "of": {"defect": "interstitial H"}, "method": {"name": "r²SCAN+rVV10 supercell at one k-point, searched from several starting structures in PBEsol, corrected for its size, and set against HSE06's band edges", "program": "VASP 6.6.1, with our DFT code for the band edges and the permittivity, and pydefect 0.10.1 for the correction", "known_error": "This sort of defect wasn't checked systematically, but donors' levels deeper than 0.1 eV were 0.4 eV from measured ones on average, and anion vacancies' 0.6 eV, and localised holes were up to 0.8 eV too deep; formation energies were 0.5 eV off for Schottky and Frenkel pairs, nearly all in halides, and a like calculation of neutral oxygen vacancies was 0.8 eV off."}, "notes": ["Charges from +1 to −1 were calculated, in a supercell of 60 atoms whose images lie 10.6 Å apart. There, at one mean-value k-point, away from Γ, VASP relaxed twelve defect structures with PBEsol, and then, with r²SCAN+rVV10, the best at each charge that the defect held. A relaxation stops, often at its first step in the second functional, once it is predicted to gain under 4 meV more in the first or 8 meV in the second, and that gain is counted. One that runs out of steps may have up to 50 meV left. The size correction (after Kumagai and Oba) uses a static permittivity of 5.3 to 17.6 by axis.", "H₂ is taken as no richer than at 1000 K and 1 bar, and all else is at 0 K.", "The remaining notes are on the crystal's structure and ground state.", "Without spin–orbit coupling, a narrow gap in r²SCAN+rVV10 of a compound of Sb, Te, Hg or Tl can be too wide as well as too narrow."], "caution": "Some of these results are doubtful; see the notes after them.", "structure": {"cell": {"a": 16.203, "b": 10.618, "c": 4.646}, "sites": [["Rb", "8d", 0.1234, 0.0314, 0.2188], ["Te", "4c", 0.0139, 0.25, 0.7024], ["Te", "4c", 0.2413, 0.25, 0.7822], ["Te", "4c", 0.376, 0.25, 0.1744]], "relaxed_in": "r²SCAN+rVV10", "starting_structure": "a measured one from the Crystallography Open Database"}, "values": {"host_band_gap_eV": 1.39, "stable_charges": [1, 0, -1], "transition_levels": [{"charges": "+1/0", "above_valence_band_eV": 0.56, "below_conduction_band_eV": 0.82}, {"charges": "0/-1", "above_valence_band_eV": 0.56, "below_conduction_band_eV": 0.82, "kind": "hole localised at the defect"}], "formation_energy_with_fermi_level_at_valence_band_top_eV": {"+1": 1.04, "0": 1.6, "-1": 2.17}, "formation_energy_with_fermi_level_in_mid_gap_eV": 1.47, "growth_for_these_energies": {"favours_the_defect": "most", "chemical_potentials_from_elements_at_0_K_eV": {"H": -0.71}, "in_equilibrium_with": ["H₂ gas at 1000 K and 1 bar"]}, "unpaired_electrons": {"+1": 0, "0": 1, "-1": 0}}, "ground_state": {"method": "r²SCAN+rVV10", "program": "our DFT code", "energy_above_hull_meV_per_atom": 0, "magnetic_order": "none"}, "notes_on_the_results": {"notes": ["Aligned by the mean electrostatic potential, HSE06's valence-band top lies 0.29 eV below r²SCAN+rVV10's, and its conduction-band bottom 0.18 eV above r²SCAN+rVV10's, whose gap is 0.92 eV with the supercell's settings. These values leave out spin–orbit coupling, which hardly changes the ground state's gap. Unless it is said below, a deep level stays put while those edges move, so its depth changes by that edge's shift.", "At the level (0/−1) the hole is localised on and around one Te (one with 6 Rb and 2 Te neighbours). Its energy is taken from the orbital that it empties, in the distorted cell with that orbital filled, since r²SCAN would spread it out, and moves with the valence-band top from r²SCAN to HSE06. In our tests holes that spread this far over their neighbours came out 0.2 to 0.3 eV too deep in a cell of the usual size.", "At a charge of +1, it has 1 Te at 1.69 Å. At a charge of −1, it has 1 Te at 1.68 Å, and one Te atom has moved 1.5 Å away from it. At a charge of 0 the defect has the localised hole. 27% of its orbital is on one Te, with 42% in all on four more Te, up to 7.6 Å away. The first Te's 2 bonds to Te, of 2.91 to 3.06 Å, change by between −0.07 and +0.01 Å, and its 6 bonds to Rb, of 3.56 to 3.92 Å, change by between −0.02 and +0.20 Å. The Te moves 0.31 Å relative to those neighbours.", "The following capture's numbers are only for information, and aren't settled, since the carrier is loosely trapped, and in GaN such a one's emission came out 0.8 eV too low. At a charge of 0 the defect can capture an electron from the conduction-band bottom, which frees 0.82 eV. The atoms then move, by 6.5 amu^½ Å in mass-weighted distance, and give 0.32 eV to phonons, so the emission peaks at 0.50 eV. Of that relaxation, 0.08 eV is the correction for the cell's size, mostly for the ions' polarisation beyond it. The motion and its forces are only those within the cell. By the forces that set off that motion, the phonons' mean energy is 20 meV, and so the Huang–Rhys factor is 16. That makes the band 0.19 eV wide at half its height in the cold, and 0.31 eV at 300 K. The two states' parabolas cross 0.19 eV up, which is the classical barrier to capture without light. Any error in HSE06's gap passes into these energies.", "In r²SCAN+rVV10 the lowest state at a charge of −1 came from the proton's own structure, and lies 0.20 eV below the best from the other starting structures. From +1 to that state the H stays bonded to Te, and the highest filled orbital then has its largest share, 21%, on one Te.", "H is bonded at −1 as it is at +1, so it isn't a hydride there, and the two electrons are on the host.", "The charge 0 is stable by only 0.01 eV, which is within this method's error, so it may not be stable at all. Only its likeliest places were calculated, so a lower one may have been missed. Only the nearest neighbours are listed, so longer bonds may be left out."]}, "run_times": {"this_property": ["Our DFT code, r²SCAN single point, 2 runs (20 atoms): 14 s (16 k-points) and 23 s (48 k-points) on 4 vCPUs.", "Our DFT code, r²SCAN single point with band energies, 4 runs (20 atoms, 36 k-points): from 42 s (bands at 4 k-points) to 93 s (bands at 19 k-points) on 4 vCPUs, summing to 5.1 min.", "Our DFT code, HSE06 single point with band energies (20 atoms, 10 k-points, bands at 4 k-points): 2.5 min on 32 vCPUs (Intel Xeon).", "Our DFT code, r²SCAN single point with band energies (20 atoms, 30 k-points, bands at 4 k-points): 60 s on 4 vCPUs (Intel Xeon).", "Our DFT code, r²SCAN DFPT Γ-point phonons, permittivity and Born charges with their ground state (20 atoms, 36 k-points, 108-point k-mesh for the density and further k-points of its own for the field's response): 11 min on 16 vCPUs (Intel Xeon).", "pydefect, finite-size charge corrections, 25 runs: 2 to 7 s each on 4 vCPUs (AMD EPYC), summing to 90 s.", "Its runs, timed or not, include those on the perfect crystal, and any on an element, but not those behind its hull of competing phases."]}}